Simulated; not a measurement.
{"formula": "Ba3Sr2Pt", "space_group": "Immm", "property": "Bader charges", "method": {"name": "r²SCAN, with Bader's analysis of the density", "program": "our DFT code", "known_error": "In our tests on over 100 crystals, our DFT code's and VASP's mean charges of an element differed by 0.01 e in the median, and by about 0.3 e at most, in perchlorates, where our DFT code's match a calculation with all the electrons."}, "notes": ["Sites are numbered by element in the order of the structure's list, and are given only where an element's atoms differ by 0.05 e or more.", "A Bader charge is not an oxidation state: in a salt it's usually smaller, and in an alloy it also counts how the atoms share the space.", "Our own script averages the atoms' charges, and gives any maximum of the density on a bond between two like atoms of a non-metal or metalloid to those atoms.", "Electrons between the atoms, as in an electride, count as an atom's unless the density has a maximum there.", "The values leave out spin–orbit coupling."], "caution": "The crystal's structure or ground state is in some doubt; see the notes after the results.", "structure": {"cell": {"a": 4.512, "b": 6.292, "c": 22.51}, "sites": [["Ba", "2a", 0, 0, 0], ["Ba", "4i", 0, 0, 0.4039], ["Sr", "4i", 0, 0, 0.204], ["Pt", "2d", 0.5, 0, 0.5]], "relaxed_in": "r²SCAN", "starting_structure": "a calculated one from the Alexandria database"}, "values": {"mean_charges_e": {"Ba": 0.82, "Sr": -0.31, "Pt": -1.85}, "charges_of_unlike_sites_e": {"Ba1": 0.72, "Ba2": 0.87}, "mean_basin_volumes_Å3": {"Ba": 43.7, "Sr": 72.1, "Pt": 44.4}}, "ground_state": {"method": "r²SCAN", "program": "our DFT code", "energy_above_hull_meV_per_atom": 37, "magnetic_order": "ferromagnetic", "kind_of_order_is_decided_in_this_method": false}, "notes_on_the_results": {"notes": ["The remaining notes are on the crystal's structure and ground state.", "The magnetic order is undecided, since a rougher run with opposed spins, which are slight within the atomic spheres, ended near or below parallel spins and wasn't followed up. DFT often gives a metal weak moments that the real one lacks, so this one's may not be real."]}, "run_times": {"this_property": ["Our DFT code, r²SCAN single point with Bader charges (6 atoms, 336 k-points, spin-polarised): 51 s on 16 vCPUs (AMD EPYC)."]}}